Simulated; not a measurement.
{"formula": "ZnGe2VO6", "space_group": "P2_1/c", "property": "effective masses", "method": {"name": "r²SCAN+U without spin–orbit coupling or phonons, as the bare bands' conductivity masses, averaged over each edge's carriers at 300 K", "program": "The DFT code and BoltzTraP2 26.3.1"}, "notes": ["A carrier's mass is the harmonic mean over directions.", "The distance to the next band is the least at one k-point, among the states within 0.1 eV of the edge.", "The moments are held in their order, which a real crystal may have lost at 300 K. Another order, even of nearly the same energy, can halve or double a heavy mass.", "Values are capped at 50 mₑ. A heavier mass is only rough, and the interpolation's noise can make it far too light.", "These masses can depend strongly on the U, and with the same U two codes differed by a quarter in one of our tests. Real carriers in such a crystal may hop as small polarons, which are left out.", "The remaining notes are on the crystal's structure and ground state.", "In our tests on oxides, the gap in r²SCAN with a U missed measured ones by 0.5 eV on average, and was about as often too wide as too narrow.", "r²SCAN+U can choose the wrong magnetic order, or give one to a crystal that really has none."], "caution": "Some of these results are doubtful; see the notes after them.", "structure": {"cell": {"a": 9.745, "b": 9.194, "c": 5.402, "beta": 103.34}, "sites": [["Zn", "4e", 0.2425, 0.0048, 0.4563], ["Ge", "4e", 0.0599, 0.1625, 0.822], ["Ge", "4e", 0.4531, 0.1575, 0.2562], ["V", "4e", 0.247, 0.6605, 0.4653], ["O", "4e", 0.1122, 0.1834, 0.1611], ["O", "4e", 0.1249, 0.6614, 0.7506], ["O", "4e", 0.1415, 0.0122, 0.7308], ["O", "4e", 0.3635, 0.6606, 0.18], ["O", "4e", 0.371, 0.5097, 0.7126], ["O", "4e", 0.3829, 0.2147, 0.5165]], "relaxed_in": "r²SCAN+U (U = 1 eV on V)", "starting_structure": "a calculated one from the Materials Project"}, "values": {"electron_mass_mₑ": 0.43, "electron_masses_by_direction_mₑ": {"at 6° from c": 0.38, "at 6° from the normal to the bc plane": 0.45, "along b": 0.47}, "electron_density_of_states_mass_mₑ": 0.44, "effective_density_of_conduction_states_at_300_K_per_cm3": 7.2e+18, "conduction_bottom_at": "Γ", "distance_to_the_next_conduction_band_of_its_spin_eV": 1.56, "hole_mass_mₑ": "over 50", "hole_masses_by_direction_mₑ": {"along b": 37, "at 3° from the normal to the ab plane": 48, "at 3° from a": "over 50"}, "hole_density_of_states_mass_mₑ": 23, "effective_density_of_valence_states_at_300_K_per_cm3": 2.7e+21, "valence_top_at": "Γ", "distance_to_the_next_valence_band_of_its_spin_eV": 0.0}, "ground_state": {"method": "r²SCAN+U", "program": "dft", "energy_above_hull_meV_per_atom": 76, "magnetic_order": "antiferromagnetic"}, "notes_on_the_results": {"notes": ["Holes, whose edge lies at Γ: 36.9 mₑ along b, 47.7 at 3° from the normal to the ab plane and 100 at 3° from a, with a harmonic mean of 52. Their density-of-states mass, with all bands and valleys, is 22.7 mₑ. At the edge's own wavevector, the next band of its spin lies 0.06 eV lower. Among the states within 0.1 eV of the edge, that vertical distance falls to zero.", "The gap of these bands, 0.20 eV, is well under HSE06's, 1.04, but HSE06 can overstate the gaps of such compounds, so either may be the nearer.", "The real crystal may be a metal, without these band edges.", "The remaining notes are on the crystal's structure and ground state.", "Another structure of this formula, one from the Materials Project in space group C2/c, lies 6 meV per atom below the crystal."], "on_the_method": {"known_error": "We have no test on magnets or on bands as narrow as its holes', whose masses depend strongly on the functional and the U, and whose real carriers often hop as small polarons."}}, "run_times": {"this_property": ["r²SCAN+U single point with band energies, 7 runs (40 atoms, 84 k-points, spin-polarised): from 66 s (bands at 25 k-points) to 11 min (bands at 320 k-points) on 16 vCPUs, summing to 30 min.", "BoltzTraP2, band interpolation and Boltzmann transport (40 atoms, 14 bands, 253 irreducible k-points): 14 s on 4 vCPUs (Intel Xeon).", "Together these used 8.0 vCPU-hours."]}}